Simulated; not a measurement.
{"series": "Ta(CH3NCH2)(N(CH3)2)4*, on the clean faces of conductors", "what_changes": "the face", "about": "These values are gathered from the members' own records, and the series may have further members that aren't given here. A pair of members is compared in the methods that have both. The methods disagree on it if two put it in opposite orders, each by more than any stated margin, and it's otherwise too close to tell if one is within that margin. Signs are counted likewise. A percentage is null where the mean size is within the margin. Agreement between methods doesn't show that they're right.", "quantities": [{"quantity": "the energy of Ta(solid) + 10 CH4(g) + 5 NH3(g) → Ta(CH3NCH2)(N(CH3)2)4* + 13 H2(g), in eV", "methods_and_checks": ["Plane-wave PAW DFT. rev-vdW-DF2 made the structures and vibrations, from starts that learned potentials proposed, and r²SCAN+rVV10, optB88-vdW and RPBE are single points on those structures. optB88-vdW is close kin to rev-vdW-DF2, so their agreement shows little, and RPBE has no dispersion, so it binds large fragments too weakly. A star marks what is adsorbed. Each fragment is alone in its cell on a clean face, where a film that grows is crowded and rough. Energies are electronic, with no zero-point energy unless they say so. Against 9 binding energies of H, O and small molecules on Ru, Rh and Ir, derived from measurements, the mean absolute error was 0.33 eV (29% of the mean size) in rev-vdW-DF2, 0.49 (43%) in r²SCAN+rVV10, 0.33 (29%) in optB88-vdW and 0.29 (25%) in RPBE. In rev-vdW-DF2, all of them were too strong. RPBE's error is mostly that of NH₃ and two alkanes, which it binds too weakly or not at all. In rev-vdW-DF2, 7 differences between them of over 0.2 eV (0.61 on average) were 25% off, and 100% had the right sign. So rev-vdW-DF2 missed our pass mark (0.2 eV and 25%, with differences under 50% off and 85% right in sign). Trends between faces are barely tested. No measured case had a halogen, a precursor or a large ligand, or was on Mo or a compound. In all 26 whole reactions that were checked against tabulated enthalpies (of metal halides, carbonyls and RuO₄), all four methods put the way from the gaseous precursor to the film too far uphill, by a mean 1.6 to 1.9 eV a molecule (47% to 57% of the mean size). Their spread doesn't show this error, and how it's shared among the steps is unknown."], "members": [{"member": "Al₃Ta(110)", "rev-vdW-DF2": 7.59, "r²SCAN+rVV10": 8.69, "optB88-vdW": 6.94, "RPBE": 12.39}, {"member": "TaSi₂(10-12)", "rev-vdW-DF2": 7.4, "r²SCAN+rVV10": 8.31, "optB88-vdW": 6.87, "RPBE": 12.83}, {"member": "ε-TaN(10-11)", "note": "In DFT 1 of its 5 starts didn't stay whole, and the lowest of those became Ta(CH3NCH2)(N(CH3)2)3* + N(CH3)2*, so this minimum may be a high and short-lived one, whose energy is no guide to how strongly the face binds it.", "rev-vdW-DF2": 5.5, "r²SCAN+rVV10": 6.06, "optB88-vdW": 4.86, "RPBE": 11.63}], "agreement": {"margin": 0.05, "all methods but RPBE": {"on_each_member's_sign": {"agree": 3, "disagree": 0}, "on_each_pair's_order": {"agree": 3, "disagree": 0}}, "all methods": {"on_each_member's_sign": {"agree": 3, "disagree": 0}, "on_each_pair's_order": {"agree": 2, "disagree": 1}}, "r²SCAN+rVV10 against rev-vdW-DF2": {"on_each_member's_sign": {"agree": 3, "disagree": 0}, "on_each_pair's_order": {"agree": 3, "disagree": 0}, "mean_difference": 0.857, "mean_absolute_difference_as_percent_of_the_mean_size": 12.5, "mean_absolute_difference_in_changes_between_members_as_percent_of_their_mean_size": 25.8}, "optB88-vdW against rev-vdW-DF2": {"on_each_member's_sign": {"agree": 3, "disagree": 0}, "on_each_pair's_order": {"agree": 3, "disagree": 0}, "mean_difference": -0.607, "mean_absolute_difference_as_percent_of_the_mean_size": 8.9, "mean_absolute_difference_in_changes_between_members_as_percent_of_their_mean_size": 5.7}, "RPBE against rev-vdW-DF2": {"on_each_member's_sign": {"agree": 3, "disagree": 0}, "on_each_pair's_order": {"agree": 2, "disagree": 1}, "mean_difference": 5.45, "mean_absolute_difference_as_percent_of_the_mean_size": 79.8, "mean_absolute_difference_in_changes_between_members_as_percent_of_their_mean_size": 63.6}}}]}